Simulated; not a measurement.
{"formula": "EuPd2Si2", "space_group": "I4/mmm", "property": "the phonon spectrum, its stability, and the vibrational entropy and zero-point energy", "method": {"name": "harmonic phonons, starting from the crystal as relaxed in r²SCAN", "program": "dft", "settings": {"functional": "PBEsol"}, "run_in": "PBEsol", "as_run": ["The crystal was first relaxed again in that method, from 17.78 to 17.25 Å³ per atom. Its largest moment there is 6.60 μB, where r²SCAN gave 6.71."], "by_quantity": ["standard entropy: PBEsol, harmonic, at 298 K, on the crystal relaxed again in that", "heat capacity: PBEsol, harmonic, at constant volume, at 298 K, on the crystal relaxed again in that", "highest phonon at Γ without LO–TO splitting: PBEsol, harmonic, on the crystal relaxed again in that"], "in_general": "Force constants come from frozen waves, after relaxing the crystal again if the functional is another, and the LO–TO splitting from Born charges. Anharmonicity is left out, so a structure that heat keeps stable can have imaginary modes. Soft modes depend strongly on the cell, and therefore on the functional. Nine in ten simple crystals' entropies lie within 6% of measured ones (76 tests; CRC Handbook; Robie and Hemingway, 1995). The DFT code gives the forces and Born charges. Our own scripts find the force constants and frequencies at the calculated wavevectors. phonopy interpolates between them, and the scripts sum over its modes."}, "notes": ["Dispersion: every mode's frequency in cm⁻¹ along three lines from Γ, in the reciprocal axes of the conventional cell, up to the wave that doubles the primitive cell. A point with * is interpolated. On a superlattice under 10 Å across, a low mode with * can be off by half or more, as one was in HfVGe."], "structure": {"cell": {"a": 4.227, "c": 9.949}, "sites": [["Eu", "2a", 0, 0, 0], ["Pd", "4d", 0, 0.5, 0.25], ["Si", "4e", 0, 0, 0.3786]], "relaxed_in": "r²SCAN", "starting_structure": "a calculated one from the Materials Project"}, "values": {"has_no_imaginary_phonon_by_PBEsol": true, "lowest_optical_phonon_at_Γ_(negative_if_imaginary)_by_PBEsol_in_cm⁻¹": 112, "highest_phonon_at_Γ_without_the_LO_shift_by_PBEsol_in_cm⁻¹": 378, "lowest_phonon_among_the_waves_that_double_the_cell_(negative_if_imaginary)_by_PBEsol_in_cm⁻¹": 82, "most_imaginary_phonon_(negative_or_0_if_there_is_none)_by_PBEsol_in_cm⁻¹": 0, "top_of_the_phonon_spectrum_by_PBEsol_in_cm⁻¹": 378, "mean_phonon_frequency_by_PBEsol_in_cm⁻¹": 184, "ratio_of_the_lowest_phonon_gap's_upper_edge_to_its_lower_(1_if_there_is_no_gap)_by_PBEsol": 1.51, "zero-point_energy_by_PBEsol_in_meV_per_atom": 34.2, "vibrational_entropy_at_298_K_by_PBEsol_in_J/(K·mol_of_atoms)": 32.6, "harmonic_heat_capacity_at_298_K_by_PBEsol_in_J/(K·mol_of_atoms)": 23.0}, "notes_on_the_results": {"notes": ["Harmonic phonons with PBEsol, by frozen waves at 4 distinct wavevectors, interpolated by phonopy from a superlattice that is at least 8 Å across. The crystal was first relaxed again in that method, from 17.78 to 17.25 Å³ per atom. Its largest moment there is 6.60 μB, where r²SCAN gave 6.71. The electrons are smeared by 0.15 eV, which weakens any anomaly that comes from the Fermi surface.", "Structure in PBEsol: {\"group\": \"I4/mmm\", \"cell\": {\"a\": 4.164, \"c\": 9.947}, \"sites\": [[\"Eu\", \"2a\", 0, 0, 0], [\"Pd\", \"4d\", 0, 0.5, 0.25], [\"Si\", \"4e\", 0, 0, 0.3799]]} Neighbours: Eu has 8 Si at 3.18 Å and 8 Pd at 3.24 Å [2 more Si at 3.78 Å]. Pd has 4 Si at 2.45 Å, 4 Pd at 2.94 Å and 4 Eu at 3.24 Å. Si has 1 Si at 2.39 Å, 4 Pd at 2.45 Å and 4 Eu at 3.18 Å [1 more Eu at 3.78 Å].", "Stability: no mode is imaginary at the wavevectors that were calculated, and the interpolation finds none between them, though it can miss a weak instability to a uniform strain.", "At Γ the optical modes are at 112 (×2), 118, 122 (×2), 136, 271, 287 (×2), 298 (×2) and 378 cm⁻¹. No mode elsewhere is higher.", "On the zone's boundary, where a wave doubles the cell, the lowest mode at each point is 82 cm⁻¹ at q = (0, 0, 1), 86 cm⁻¹ at q = (1/2, 0, 1/2) and 88 cm⁻¹ at q = (1/2, 1/2, 0). The softest has 88% of its kinetic energy on Pd and 12% on Si, and moves the atoms mostly perpendicular to c. Pd moves furthest. Here q is in the reciprocal axes of the conventional cell.", "Branches, with each element's share of their kinetic energy: 9 from 0 to 170 cm⁻¹ (61% Pd, 33% Eu); 1 from 257 to 271 cm⁻¹ (84% Si, 16% Pd); 4 from 280 to 302 cm⁻¹ (91% Si); 1 from 351 to 378 cm⁻¹ (98% Si). The widest gap between them spans 87 cm⁻¹. The lowest gap runs from 170 to 257 cm⁻¹, and the frequency of its upper edge is 1.51 times that of its lower edge.", "The mean frequency is 184 cm⁻¹. By element it is 101 for Eu, 127 for Pd and 282 for Si. At 298 K the root-mean-square displacement along one axis, averaged over all directions, is 0.076 Å for Eu, 0.079 Å for Pd and 0.079 Å for Si. On a superlattice under 10 Å across they may be off by 5% or more, since it has few of the long waves on which they rest.", "The zero-point energy is 34.2 meV per atom, and the vibrational free energy, with it, is −17 meV per atom at 298 K, −148 at 600 K and −381 at 1000 K. At 298 K the entropy is 32.6 and the heat capacity at constant volume 23.0 J/(K·mol of atoms), which is 92% of 3R. These leave out anharmonicity, thermal expansion, the electrons' part and the spins' part.", "Along (ζ, 0, 0), ζ = 0: 0 (×3), 112 (×2), 118, 122 (×2), 136, 271, 287 (×2), 298 (×2), 378; ζ = 1/4*: 45, 58, 87, 104, 110, 113, 119, 128, 128, 263, 282, 284, 297, 302, 377; ζ = 1/2*: 82, 93, 97, 97, 99, 105, 126, 130, 133, 258, 282 (×2), 295, 298, 370; ζ = 3/4*: 83, 86, 90, 94, 110, 111, 121, 129, 136, 263, 287, 288, 289, 290, 358; ζ = 1: 82 (×2), 87 (×2), 105, 121 (×2), 125, 132, 267, 288 (×2), 291 (×2), 351.", "Along (ζ, ζ, 0), ζ = 0: as above; ζ = 1/8*: 36, 42, 65, 106, 112, 118, 122, 124, 130, 266, 284, 286, 299, 299, 377; ζ = 1/4*: 70, 79, 100, 104, 111, 112, 125, 127, 129, 259, 281, 287, 299, 300, 373; ζ = 3/8*: 94, 94, 97, 101, 106, 117, 125, 135, 156, 258, 282, 293, 295, 300, 364; ζ = 1/2: 88, 91, 97, 107, 114, 123, 124, 138, 167, 262, 284, 287, 300, 301, 359.", "Along (0, 0, ζ), ζ = 0: as above; ζ = 1/4*: 24 (×2), 39, 110 (×2), 119, 122 (×2), 135, 270, 287 (×2), 297 (×2), 375; ζ = 1/2*: 47 (×2), 74, 106 (×2), 122, 122 (×2), 132, 269, 287 (×2), 295 (×2), 366; ζ = 3/4*: 67 (×2), 97 (×2), 97, 121 (×2), 124, 131, 267, 287 (×2), 292 (×2), 356; ζ = 1: 82 (×2), 87 (×2), 105, 121 (×2), 125, 132, 267, 288 (×2), 291 (×2), 351."]}, "run_times": {"this_calculation": ["PBEsol single point, 3 runs (10 atoms, spin-polarised): from 6 s (64 k-points) to 23 s (576 k-points) on 4 vCPUs (AMD EPYC), summing to 48 s.", "PBEsol single point, 17 runs (spin-polarised): from 32 s (10 atoms, 576 k-points) to 2.7 min (20 atoms, 288 k-points) on 16 vCPUs, summing to 21 min.", "PBEsol relaxation (10 atoms, 256 k-points, spin-polarised, 6 steps): 9 s on 16 vCPUs (AMD EPYC).", "phonopy, phonon spectrum and thermal properties from given force constants (5 atoms): 2 s on 4 vCPUs (AMD EPYC).", "phonopy, phonon dispersion from given force constants (5 atoms): 1 s on 4 vCPUs (AMD EPYC).", "Together these used 5.7 vCPU-hours."]}}